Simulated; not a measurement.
{"formula": "Zr4Sn2CN", "space_group": "P-3m1", "property": "optical response and colour of a metal", "method": {"name": "r²SCAN", "program": "dft", "known_error": "In our tests on 21 metals, its reflectance near 633 nm missed the measured one by 4 percentage points in the median, but by 19 to 28 in copper, TiN and AuAl₂, and in an earlier test by 38 in VN."}, "notes": ["The spectrum is that of independent particles, without local fields or spin–orbit coupling. The free electrons' damping isn't calculated, but taken as 0.1 eV. The transitions between bands are smeared by 0.1 eV, and their lifetimes, which would smooth peaks and dips, are left out.", "A reflectance is a flat surface's at normal incidence, and the colour is that of its mirror reflection in daylight. They and ε are means over polarisations. The film is free-standing and has that mean ε, and the sunlight is AM1.5G. The sphere is far smaller than the wavelength, and a value for a range is a mean over photon energy. The dip is the lowest clear local minimum from 390 to 750 nm, and its place is only rough.", "The lowest plasmon is taken as the first energy at which ε₁ rises through zero with an ε₂ under 2, or under 5 if that zero is sharp. The strongest peak of energy loss can lie far higher. Over 8 eV ε₁ often grazes zero, so the plasmon can be many eV wide, and another zero could have counted. Its energy hasn't been tested against measurement."], "structure": {"cell": {"a": 3.341, "c": 14.631}, "sites": [["Zr", "2d", "1/3", "2/3", 0.086], ["Zr", "2d", "1/3", "2/3", 0.4151], ["Sn", "2d", "1/3", "2/3", 0.7487], ["C", "1a", 0, 0, 0], ["N", "1b", 0, 0, 0.5]], "relaxed_in": "r²SCAN", "starting_structure": "a calculated one from the Open Quantum Materials Database"}, "values": {"unscreened_plasma_energy_of_free_electrons_eV": 4.89, "least_unscreened_plasma_energy_over_polarisations_eV": 2.89, "polarisation_of_plasmon_and_onset": "across c", "lowest_plasmon_eV": 16.1, "interband_onset_eV": null, "reflectance_percent": {"450 nm": 52, "550 nm": 50, "633 nm": 47, "650 nm": 47}, "permittivity_at_633_nm": {"ε1": 3.6, "ε2": 15}, "dip_in_reflectance": {"wavelength_nm": 620, "reflectance_percent": 46}, "interband_ε2": {"0.5 eV": 49, "0.75 eV": 34, "1 eV": 30, "1.25 eV": 21, "1.5 eV": 16, "2 eV": 15, "3 eV": 13, "5 eV": 9.9}, "colour_CIELAB": {"L*": 76, "a*": -3, "b*": -2, "C*": 4}, "sunlight_absorbed_by_an_opaque_piece_percent": 43, "daylight_through_a_10_nm_film_percent": 25, "width_of_hyperbolic_range_eV": 0.0, "absorption_of_a_small_sphere_in_water_um2_per_um3": {"400 to 700 nm": 15, "700 to 1350 nm": 6.7}, "mean_interband_ε2_from_800_to_2500_nm": 28}, "ground_state": {"method": "r²SCAN", "program": "dft", "energy_above_hull_meV_per_atom": 28, "magnetic_order": "none"}, "notes_on_the_results": {"notes": ["The free electrons' plasma energy is 4.89 eV (5.6 across c and 2.9 along c). The plasmon is given for light polarised across c, where the crystal conducts best. That polarisation's ε₁ first rises through zero at 1.87 eV, but with an ε₂ of 16 that is too damped to count as a plasmon. The lowest zero that is sharp, or has little loss, is the plasmon at 16.10 eV.", "Up to 8 eV, the mean ε₂ of the transitions between bands has a local peak of 20 at 2.4 eV. For light polarised across c, the ε₂ of the transitions between bands is already over 1 at 0.3 eV, the lowest energy that is looked at, so no onset is given. A clear window, in which it stays under 1 just above the plasmon, is looked for only where the plasmon lies under 5 eV.", "At 633 nm, depending on the polarisation, it reflects 49% across c and 43% along c, a contrast of 6 points.", "The absorption of a small sphere of it in water has no strong, clear peak between 0.5 and 5 eV, but rises to 51 μm² per μm³ by 5 eV. The sphere's plasmon needs ε₁ near −3.5 and a small ε₂.", "From 2.38 eV to 5.34 eV, ε₁ is negative for one polarisation and positive for another, and that is the widest of several such stretches. But to count as hyperbolic it has to be larger in size than ε₂ in both, and no such range is 0.05 eV wide. Within that stretch it comes nearest at 5.00 eV, where ε is −2.5 + 8.8i across c and 3.4 + 12i along c."]}, "run_times": {"this_property": ["r²SCAN single point with independent-particle optics (8 atoms, 441 k-points, 107 bands, k·p interpolation between the k-points): 67 s on 4 vCPUs (AMD EPYC)."]}}